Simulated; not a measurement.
{"formula": "Ba6Mg23", "space_group": "Fm-3m", "property": "pair of antisites", "of": {"defect": "Ba and Mg on each other's sites", "charge": 0}, "method": {"name": "r²SCAN supercell, relaxed in a fixed cell", "program": "dft", "known_error": "It wasn't checked against measurement; in our tests larger cells changed it by up to 0.52 eV, and may change it by more where the two atoms aren't neighbours or leave their sites."}, "notes": ["Two nearby atoms of unlike elements, from among Ba and Mg, were exchanged in a ferromagnetic supercell of 58 atoms that repeats every 10.8 Å, and all atoms were relaxed in the fixed cell.", "An element's sites are numbered in the order in which the structure lists them."], "caution": "The crystal's structure or ground state is in some doubt; see the notes after the results.", "structure": {"cell": {"a": 15.213}, "sites": [["Ba", "24e", 0.2888, 0, 0], ["Mg", "4a", 0, 0, 0], ["Mg", "24d", 0, 0.25, 0.25], ["Mg", "32f", 0.1234, 0.1234, 0.1234], ["Mg", "32f", 0.3223, 0.3223, 0.3223]], "relaxed_in": "r²SCAN", "starting_structure": "a calculated one from the Materials Project"}, "values": {"energy_to_exchange_two_nearby_atoms_eV": 1.38}, "ground_state": {"method": "r²SCAN", "program": "dft", "energy_above_hull_meV_per_atom": 0, "magnetic_order": "ferromagnetic", "kind_of_order_is_decided_in_this_method": false}, "notes_on_the_results": {"notes": ["The cheapest pair is Ba–Mg3 (3.66 Å), whose exchange takes 1.38 eV.", "The mean distance to the atoms that were nearest to each site goes from 3.79 to 3.82 Å with Mg on Ba's site (11 Mg and 1 Ba, which end at 3.35 to 4.42 Å) and from 3.27 to 3.58 Å with Ba on Mg3's site (7 Mg, which end at 3.47 to 3.72 Å). Those atoms are each site's nearest before the swap, and needn't be so afterwards. The only distance that shortens by 0.4 Å or more, to under 3.6 Å, is Mg–Mg, from 3.86 to 3.37 Å.", "It changes the crystal's net moment by −0.05 μB.", "A learned potential (PET-OMat) gave DFT its first guesses, and found no other low minimum by pushing the atoms around this pair, leaving aside any in which it goes back. Also relaxed: Ba–Mg4 (3.86 Å), 0.27 eV higher; Ba–Mg1 (4.39 Å), 0.67 eV higher; Ba–Mg2 (3.85 Å), 0.70 eV higher. That comparison is only on the relaxation's coarser k-points.", "The remaining notes are on the crystal's structure and ground state.", "The magnetic order is undecided, since a rougher run with opposed spins, which are slight within the atomic spheres, ended near or below parallel spins and wasn't followed up. DFT often gives a metal weak moments that the real one lacks, so this one's may not be real."]}, "run_times": {"this_property": ["The learned potential PET-OMat, relaxations of a supercell with an antisite pair (58 atoms, 4 defect positions): 45 s on 16 vCPUs (AMD EPYC).", "r²SCAN relaxation in a fixed cell, 5 runs (58 atoms, 16 k-points, spin-polarised): from 2.8 min (5 steps) to 3.9 min (4 steps) on 16 vCPUs (AMD EPYC), summing to 17 min.", "r²SCAN single point, 3 runs (spin-polarised): from 25 s (29 atoms, 32 k-points) to 11 min (58 atoms, 108 k-points) on 16 vCPUs (AMD EPYC), summing to 13 min.", "Together these used 8.1 vCPU-hours.", "Its runs, timed or not, include those on the perfect crystal."]}}